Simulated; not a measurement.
{"formula": "Tl2GeSe2S", "space_group": "C2/m", "property": "refractive index and optical absorption", "method": {"name": "r²SCAN+rVV10 by independent particles, moved to HSE06's gap, without excitons, local fields, phonons or spin–orbit coupling", "program": "dft", "known_error": "In our tests on 54 crystals with direct gaps over 1.2 eV, it missed the refractive index measured below the gap by 3% on average, while Abbe numbers were about a quarter too high, and absorption near the edge was often only half the measured."}, "notes": ["If p, d or f levels of Tl form a band edge, spin–orbit coupling mixes them, which can shrink the spread between polarisations.", "The onsets share the error of HSE06's gap. In our tests on 150 semiconductors to which it gave 1 to 4 eV, HSE06 missed the measured gap by 0.3 eV on average, and was up to about 1 eV too narrow in ionic ones.", "Coordinates of k are in the reciprocal axes of the conventional cell.", "The remaining notes are on the crystal's structure and ground state.", "The gap in r²SCAN+rVV10 is typically 20 to 30% too narrow, by our tests."], "caution": "Some of these results are doubtful; see the notes after them.", "structure": {"cell": {"a": 12.69, "b": 6.692, "c": 9.441, "beta": 122.26}, "sites": [["Tl", "4i", 0.11, 0, 0.3883], ["Tl", "4i", 0.2902, 0, 0.1637], ["Ge", "4i", 0.3886, 0, 0.8196], ["Se", "4i", 0.1855, 0, 0.7598], ["Se", "4i", 0.4092, 0, 0.5907], ["S", "4g", 0, 0.2483, 0]], "relaxed_in": "r²SCAN+rVV10", "starting_structure": "a calculated one from the Open Quantum Materials Database"}, "values": {"refractive_index_at_long_wavelengths": 2.85, "electronic_permittivity": 8.14, "refractive_index_at_589_nm": 3.43, "refractive_index_at_589_nm_by_polarisation": {"along b": 3.1, "at 21° from c": 3.4, "at 53° from a": 3.75}, "birefringence_at_long_wavelengths": 0.285, "birefringence_at_589_nm": 0.657, "abbe_number": null, "onset_of_direct_absorption_at_1_per_μm_eV": 2.14, "onset_above_band_gap_eV": 0.37, "onset_of_direct_absorption_at_10_per_μm_eV": 2.41, "direct_absorption_at_589_nm_per_μm": 0, "efficiency_of_an_ideal_solar_cell_0.5_μm_thick_by_direct_absorption_percent": 15.5}, "ground_state": {"method": "r²SCAN+rVV10", "program": "dft", "energy_above_hull_meV_per_atom": 0, "magnetic_order": "none"}, "notes_on_the_results": {"notes": ["Every transition is moved up by 0.40 eV, which makes the least direct gap 2.14 eV, as in HSE06. The band gap in HSE06 is 1.78 eV, and without phonons nothing is absorbed between the two.", "The transition across r²SCAN+rVV10's least direct gap, at a point near k = (0.4, 0, 0.3), is allowed: its Kane energy 2|p|²/m is 2.03 eV, as a mean over polarisations.", "Some polarisation reaches 1 per μm at 2.14 eV, and at 2.25 eV all of them do, a spread of 0.12 eV. The first polarisation lies at 61° from a and the last along b, 90° apart.", "Up to 9 eV, the mean ε₂, smoothed by 0.1 eV, has a peak of 11 at 4.4 eV.", "The mean index rises by 0.5459 from 656 to 486 nm, for an Abbe number of 4.5, which doesn't count, since the crystal absorbs at or near those wavelengths.", "Sunlight (AM1.5G) offers 20.3 mA/cm² above the band gap of 1.78 eV, of which a film 500 nm thick on a mirror, with no reflection at its front, absorbs 11.5 by direct transitions. With only the radiative loss of a perfect absorber with that gap, a film's efficiency would be 15.5%. With so indirect a gap a real film also absorbs with a phonon's help, as silicon does, and could be far more efficient.", "Spin–orbit coupling, which is left out, narrows the least direct gap by 0.12 eV, and may move the onsets by as much. The absorption at 589 nm could then be much stronger."]}, "run_times": {"this_property": ["HSE06 single point with band energies (12 atoms, 48 k-points, bands at 9 k-points): 46 s on 16 vCPUs (Intel Xeon).", "r²SCAN+rVV10 single point with independent-particle optics (12 atoms, 60 k-points, 139 bands, k·p interpolation between the k-points): 2.5 min on 4 vCPUs (Intel Xeon).", "r²SCAN+rVV10 single point with independent-particle optics (12 atoms, 60 k-points, 1 k-point for the optics, 23 empty bands): 76 s on 4 vCPUs (Intel Xeon).", "Together these used 28 vCPU-minutes."]}}